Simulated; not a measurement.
{"formula": "PbZrO3", "space_group": "Cm", "property": "large polarons", "method": {"name": "r²SCAN, by Fröhlich's model and Feynman's solution of it, from the band masses, the Born charges and the vibrations at Γ", "program": "dft", "known_error": "In our tests on six simple semiconductors and halides, the electrons' coupling lay within 20% of the value that follows from measurements in five (listed by Devreese, arXiv:cond-mat/0004497) and was half of it in CuCl (whose measured phonon we took from memory), and holes, edges of d or f bands and compounds of Pb, Bi or Po weren't tested."}, "notes": ["Spin–orbit coupling is left out. Where an edge is made of the levels of Pb, other than s levels, it can change that carrier's mass severalfold, and the other values change with the mass.", "Masses are in electron masses, at the polar phonons' energy from each band edge, and α is the Fröhlich coupling. The model leaves out short-range forces, which can trap a carrier whatever its α.", "Here k is in the reciprocal vectors of the cell that is given.", "The remaining notes are on the crystal's structure and ground state.", "The gap in r²SCAN is typically 20 to 30% too narrow, by our tests.", "With spin–orbit coupling a gap in r²SCAN is usually too narrow, so it needn't be nearer the real one than the gap without."], "caution": "Some of these results are doubtful; see the notes after them.", "values": {"electron_frohlich_coupling": null, "electron_polaron_binding_meV": null, "electron_polaron_mass_m_e": null, "hole_frohlich_coupling": null, "hole_polaron_binding_meV": null, "hole_polaron_mass_m_e": null, "mean_longitudinal_polar_phonon_meV": null}, "structure": {"cell": {"a": 8.39, "b": 8.267, "c": 4.203, "beta": 90.6}, "sites": [["Pb", "2a", 0, 0, 0], ["Pb", "2a", 0.4837, 0, 0.9485], ["Zr", "4b", 0.2133, 0.2505, 0.5209], ["O", "2a", 0.1613, 0, 0.5526], ["O", "2a", 0.7129, 0, 0.5795], ["O", "4b", 0.1873, 0.233, 0.0392], ["O", "4b", 0.4516, 0.2193, 0.5635]], "relaxed_in": "r²SCAN", "starting_structure": "a calculated one from the Materials Project"}, "ground_state": {"method": "r²SCAN", "program": "dft", "energy_above_hull_meV_per_atom": 38, "magnetic_order": "none"}, "notes_on_the_results": {"notes": ["A polar vibration is so soft that the coupling depends on small errors in the forces. The lowest polar one lies at 6 cm⁻¹, and its kinetic energy is 59% Pb, 30% O and 11% Zr. Adding (2.5 meV)² to the square of each vibration's energy changes the coupling by more than our limit of 8%.", "ε∞ is 5.51 and ε₀ is too large to be sure of, and 1/ε∞ − 1/ε₀, as a mean over directions, is 0.179. The longitudinal polar modes that screen most lie between 12 and 83 meV. One mean stands for them only roughly. Of all this, only ε∞ counts as a value.", "Electrons, at the zone-boundary point k = (1, 0, 0): the conductivity mass is 0.37, and α uses ⟨√m⟩² = 0.38. Summed over the polar modes, α is 2.17, and with a mean phonon of 45 meV the length √(ħ/2mω) is 14.9 Å. The polaron is bound by 99.3 meV, and its mass is 0.58. None of these numbers for the electrons counts as a value, since they rest on that soft vibration.", "Holes, at the zone-boundary point k = (1, 0, 0): the conductivity mass is 0.67, and α uses ⟨√m⟩² = 0.71. Summed over the polar modes, α is 2.99, and with a mean phonon of 44 meV the length √(ħ/2mω) is 11.0 Å. The polaron is bound by 137 meV, and its mass is 1.3. Another valley at the zone-boundary point k = (0, 0, 0.5), 0.07 eV further from the gap, is left out. None of these numbers for the holes counts as a value, since they rest on that soft vibration.", "The lowest vibration at Γ, at 6 cm⁻¹, is too near zero to tell whether the crystal would distort.", "The stiffness against its softest strain is too small, or too uncertain, to tell whether the structure is mechanically stable.", "The remaining notes are on the crystal's structure and ground state.", "The crystal's relaxation began in space group Pm with 20 atoms in the primitive cell, and ended within 0.03 Å of the higher symmetry of space group Cm."]}, "run_times": {"this_property": ["r²SCAN DFPT Γ-point phonons, permittivity and Born charges with their ground state (10 atoms, 64 k-points, further k-points of its own for the field's response): 25 s on 16 vCPUs (AMD EPYC).", "r²SCAN DFPT Γ-point phonons with their ground state (10 atoms, 216 k-points): 41 s on 16 vCPUs (AMD EPYC).", "r²SCAN single point with band energies, 4 runs (10 atoms, 64 k-points): from 11 s (bands at 16 k-points) to 22 s (bands at 105 k-points) on 4 vCPUs (AMD EPYC), summing to 58 s.", "Together these used 21 vCPU-minutes."]}}